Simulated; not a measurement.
{"formula": "C8H9NO9Zn", "space_group": "P-1", "property": "Bader charges", "method": {"name": "r²SCAN+rVV10, with Bader's analysis of the density", "program": "our DFT code", "known_error": "In our tests on over 100 crystals, our DFT code's and VASP's mean charges of an element differed by 0.01 e in the median, and by about 0.3 e at most, in perchlorates, where our DFT code's match a calculation with all the electrons."}, "notes": ["Sites are numbered by element in the order of the structure's list, and are given only where an element's atoms differ by 0.05 e or more.", "A Bader charge is not an oxidation state: in a salt it's usually smaller, and in an alloy it also counts how the atoms share the space.", "Our own script averages the atoms' charges, and gives any maximum of the density on a bond between two like atoms of a non-metal or metalloid to those atoms.", "The remaining notes are on the crystal's structure and ground state.", "The gap in r²SCAN+rVV10 is typically 20 to 30% too narrow, by our tests."], "structure": {"cell": {"a": 6.878, "b": 7.21, "c": 10.612, "alpha": 97.47, "beta": 91.79, "gamma": 100.31}, "sites": [["N", "2i", 0.158, 0.139, 0.0931], ["H", "2i", 0.029, 0.4887, 0.3384], ["H", "2i", 0.0942, 0.1369, 0.44], ["H", "2i", 0.135, 0.3389, 0.5263], ["H", "2i", 0.1934, 0.9452, 0.2744], ["H", "2i", 0.1818, 0.513, 0.1004], ["H", "2i", 0.2501, 0.4726, 0.3171], ["H", "2i", 0.2738, 0.005, 0.8679], ["H", "2i", 0.2862, 0.6993, 0.925], ["H", "2i", 0.3509, 0.0999, 0.3542], ["Zn", "2i", 0.2645, 0.7789, 0.4863], ["C", "2i", 0.2239, 0.4448, 0.011], ["C", "2i", 0.2242, 0.2502, 0.993], ["C", "2i", 0.2773, 0.1566, 0.8807], ["C", "2i", 0.2821, 0.547, 0.9125], ["C", "2i", 0.3279, 0.2589, 0.7807], ["C", "2i", 0.3324, 0.4556, 0.797], ["C", "2i", 0.3752, 0.1539, 0.6574], ["C", "2i", 0.3862, 0.5759, 0.693], ["O", "2i", 0.0351, 0.2262, 0.4975], ["O", "2i", 0.055, 0.2035, 0.1732], ["O", "2i", 0.16, 0.5633, 0.3308], ["O", "2i", 0.2055, 0.9809, 0.0917], ["O", "2i", 0.244, 0.9915, 0.3614], ["O", "2i", 0.2475, 0.5754, 0.6107], ["O", "2i", 0.3218, 0.9763, 0.6428], ["O", "2i", 0.4449, 0.3251, 0.2995], ["O", "2i", 0.4646, 0.251, 0.5789]], "relaxed_in": "r²SCAN+rVV10", "starting_structure": "a measured one from the Crystallography Open Database"}, "values": {"mean_charges_e": {"N": 0.35, "H": 0.46, "Zn": 1.47, "C": 0.48, "O": -1.09}, "charges_of_unlike_sites_e": {"H1": 0.62, "H2": 0.65, "H3": 0.63, "H4": 0.62, "H5": 0.13, "H6": 0.63, "H7": 0.14, "H8": 0.09, "H9": 0.65, "C1": 0.01, "C2": 0.24, "C3": 0.03, "C4": 0.01, "C5": 0.01, "C6": -0.04, "C7": 1.76, "C8": 1.79, "O1": -1.26, "O2": -0.48, "O3": -1.23, "O4": -0.52, "O5": -1.23, "O6": -1.27, "O7": -1.26, "O8": -1.27, "O9": -1.27}, "mean_basin_volumes_Å3": {"N": 6.7, "H": 3.2, "Zn": 8.7, "C": 8.9, "O": 15.3}}, "ground_state": {"method": "r²SCAN+rVV10", "program": "our DFT code", "energy_above_hull_meV_per_atom": 247, "magnetic_order": "none"}, "notes_on_the_results": {"notes": ["The remaining notes are on the crystal's structure and ground state.", "Its volume ends 6% smaller than in the measured structure from which it began. The calculation leaves out thermal and zero-point expansion."]}, "run_times": {"this_property": ["Our DFT code, r²SCAN+rVV10 single point with Bader charges (56 atoms, 80 k-points): 42 s on 16 vCPUs (AMD EPYC)."]}}